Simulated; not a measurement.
{"formula": "K2Si4O9", "space_group": "P6_3/m", "property": "relaxed structure and ground state", "method": {"name": "r²SCAN+D4", "program": "dft", "in_general": "The crystal is relaxed with density functional theory in a plane-wave PAW code, using r²SCAN+D4, with spin. That is r²SCAN, a meta-GGA functional, with the D4 correction for dispersion forces. DFT starts from a learned potential's guess (PET-MAD or PET-OMat) where that lies near the starting structure, and from the starting structure too where the guess goes far. A few collinear magnetic orders are tried wherever a moment survives, and the relaxation keeps the starting symmetry unless such an order lowers it. All this is at 0 K, for perfectly ordered crystals, without zero-point energy, spin–orbit coupling or a Hubbard U. D4 adds an attraction between pairs of atoms, whose strength goes by their elements, their numbers of neighbours and their estimated charges, and a term for triples. For many elements the pairs' strength can change abruptly with the number of neighbours, which put steps of up to 40 meV per atom in the energies of their measured crystals as we scaled the cells. Such steps turned up with Be, Na, Mg, K, Ca, Cr, Mn, Fe, Co, Ni, Rb, Sr, Tc, Ru, Pd, In, Sn, Cs, Ba, Eu, Re, Os, Tl and Pb, though seldom with some of them. Smaller ones, of up to about 7 meV per atom, also turned up with some of the other elements, most often Mo and W."}, "notes": ["The dispersion term of r²SCAN+D4 can change abruptly with an atom's number of neighbours. As we scaled measured crystals' cells, this put steps of up to 12 meV per atom in the energies of some with K. We didn't check this crystal or its elements' references for such a step. One could make its cell and energy wrong."], "structure": {"cell": {"a": 6.591, "c": 9.518}, "sites": [["K", "4f", "1/3", "2/3", 0.0566], ["Si", "2b", 0, 0, 0], ["Si", "6h", 0.3649, 0.1295, 0.25], ["O", "6h", 0.4893, 0.4167, 0.25], ["O", "12i", 0.0192, 0.788, 0.606]], "relaxed_in": "r²SCAN+D4", "starting_structure": "a measured one from the Crystallography Open Database", "before_relaxation": {"space_group": "P6_3/m", "cell": {"a": 6.612, "c": 9.51}, "sites": [["K", "4f", "1/3", "2/3", 0.0578], ["Si", "2b", 0, 0, 0], ["Si", "6h", 0.3653, 0.1319, 0.25], ["O", "6h", 0.4915, 0.4181, 0.25], ["O", "12i", 0.023, 0.7909, 0.6061]]}}, "values": {"volume_Å3_per_atom": 11.94, "density_g_per_cm3": 3.1, "formation_energy_eV_per_atom": -2.897, "band_gap_eV": 5.62, "least_direct_gap_eV": 5.94, "magnetic_order": "none"}, "measured": ["Measured at an unlisted temperature: a = 6.612 Å and c = 9.510 Å (Swanson and Prewitt, American Mineralogist 68, 581, 1983; COD 9000877). That crystal was made under high pressure. The relaxed volume is 0.6% smaller. In the measured cell, the relaxed fractional coordinates put every atom within 0.03 Å of its measured place."], "notes_on_the_results": {"notes": ["Relaxed K₂Si₄O₉: space group P6_3/m, 30 atoms in the primitive cell, 11.94 Å³ per atom, 3.10 g/cm³", "Neighbours: K has 12 O at 2.76 to 3.29 Å. Si1 has 6 O at 1.78 Å [SiO₆ octahedron]. Si2 has 4 O (2 at 1.59, 1 at 1.64 and 1 at 1.66 Å) [SiO₄ tetrahedron, angles 104 to 119°]. O1 has 2 Si at 1.64 and 1.66 Å (134° apart) and 4 K (2 at 2.98 and 2 at 3.29 Å). O2 has 2 Si at 1.59 and 1.78 Å (141° apart) and 2 K at 2.76 and 3.00 Å. The shortest Si–Si distance is 3.04 Å, K–Si 3.41 Å and K–K 3.68 Å.", "Formation energy: −2.897 eV per atom, from bcc K (space group Im-3m), Si (space group Fd-3m) and O₂ molecules.", "Magnetism: no moments survive from a start with parallel spins.", "Band gap (r²SCAN+D4): 5.62 eV, indirect, from M to Γ. The least direct gap is 5.94 eV, at Γ."]}, "run_times": {"this_calculation": ["The learned potential PET-MAD, first guess at the structure, which DFT may not use (30 atoms): 11 s on 4 vCPUs (AMD EPYC).", "r²SCAN+D4 single point (30 atoms, 48 k-points, spin-polarised): 17 s on 4 vCPUs (AMD EPYC).", "r²SCAN+D4 single point (30 atoms, 144 k-points): 14 s on 16 vCPUs (Intel Xeon).", "r²SCAN+D4 relaxation (30 atoms, 48 k-points, 6 steps): 6 s on 16 vCPUs (AMD EPYC).", "r²SCAN+D4 single point with band energies, 2 runs (30 atoms, 48 k-points): 5 s (bands at 24 k-points) and 8 s (bands at 59 k-points) on 16 vCPUs (AMD EPYC).", "Together these used 11 vCPU-minutes."]}}